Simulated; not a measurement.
{"formula": "PrNi", "space_group": "Cmcm", "property": "surface energy and work function", "of": {"face": "(1 1 0)", "termination": "Pr, with Ni at 1.07 Å beneath it as cut"}, "method": {"name": "r²SCAN on a slab", "program": "our DFT code", "known_error": "In our r²SCAN tests, work functions were 0.2 eV too low on average and up to 0.7 (37 faces of 16 crystals), and five elements' mean surface energies within 21% of measurement; compounds' are untested."}, "notes": ["The slab has no spin, so any moment that Ni would take up at the face is left out.", "The surface stress is rough: in our test on one face of a metal, it went from 0.8 to 1.9 N/m with the mesh and the thickness.", "The cut breaks 24.4 Pr–Ni (2.92 to 2.99 Å) and 24.4 Pr–Pr (3.64 to 3.86 Å) bonds per nm², for the two new faces together.", "The slab is bare and stoichiometric. A learned potential (PET-OMat) chose its cut and starting positions, from which r²SCAN relaxed it. A reconstruction may have been missed, and no other thickness was tried.", "The remaining notes are on the crystal's structure and ground state.", "Pr is calculated as trivalent, with its 4f electrons held in the core, so their moment and levels are left out. Its PAW file is pslibrary's, regenerated with an added f projector that was set by agreement with VASP."], "structure": {"cell": {"a": 3.856, "b": 10.713, "c": 4.311}, "sites": [["Pr", "4c", 0, 0.1369, 0.25], ["Ni", "4c", 0, 0.4322, 0.25]], "relaxed_in": "r²SCAN", "starting_structure": "a measured one from the Crystallography Open Database", "slab": {"atoms": 16, "thickness_A": 14.5, "surface_cell": {"a": 4.31, "b": 5.69, "gamma": 90.0}}}, "values": {"surface_energy_J_per_m2": 1.18, "work_function_eV": 2.27, "tensile_surface_stress_averaged_over_directions_N_per_m": 1.6, "outer_atoms_move_out_from_slab_middle_A": {"Pr": -0.08}}, "ground_state": {"method": "r²SCAN", "program": "our DFT code", "energy_above_hull_meV_per_atom": 0, "magnetic_order_without_4f_moments": "none"}, "run_times": {"this_property": ["The learned potential PET-OMat, first guess at the structure, which DFT may not use (4 atoms): 10 s on 4 vCPUs (AMD EPYC).", "The learned potential PET-OMat, screening and relaxations of candidate slabs, 3 runs (at most 112 atoms): from 30 s (1 face) to 1.9 min (12 faces) on 16 vCPUs (AMD EPYC), summing to 3.1 min.", "Our DFT code, r²SCAN relaxation in a fixed cell, 3 runs (cell with vacuum): from 16 s (12 atoms, 90 k-points, 4 steps) to 37 s (16 atoms, 63 k-points, 5 steps) on 16 vCPUs (Intel Xeon), summing to 90 s.", "Our DFT code, r²SCAN single point, 4 runs: from 11 s (4 atoms, 3,600 k-points) to 25 s (16 atoms, 130 k-points, cell with vacuum) on 16 vCPUs, summing to 74 s.", "Our DFT code, r²SCAN single point, 2 runs (4 atoms): 52 s (2,340 k-points) and 54 s (2,535 k-points) on 4 vCPUs (Intel Xeon).", "Together these used 1.7 vCPU-hours.", "These runs were for 3 cuts of its faces together."]}}